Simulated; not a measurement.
{"formula": "Rb2Zn3PuF12", "space_group": "R-3m", "property": "relaxed structure and formation energy", "method": {"name": "r²SCAN", "program": "dft", "known_error": "On compounds of Pa to Cm in our tests, with or without rVV10, it missed over 50 measured formation enthalpies by 0.07 to 0.08 eV per atom and 147 volumes by 2.2% on average."}, "notes": ["A learned potential took the relaxation's first steps, and DFT finished it. No distortion of lower symmetry was looked for, except any that an order of spins or orbitals brings, so the crystal may be unstable against one.", "The values with spin–orbit coupling rest on a further run, with no atom moved and the spins started along c. All the others leave it out. With Pa to Cm we haven't tested the coupling's effect on the formation energy against measurement, and it can differ much between functionals and between programs.", "The hull is built from a list of measured and predicted phases of these elements, in the same method. Most of those were relaxed by a learned potential and then loosely by DFT, which in a few left the potential's cell as it was.", "In our tests the cohesive energies of Th to Cm missed by up to 1 eV per atom.", "The density takes Pu's mass number as 244.", "A label such as F1 counts that element's sites, in the structure's order.", "The formation energy is relative to bcc Rb, hcp Zn, distorted δ-Pu (not its usual form, antiferromagnetic in r²SCAN, unlike the real metal) and F₂ molecules.", "Our list of phases has no other structure of this formula, so none was compared.", "A partly filled 5f shell has several states in r²SCAN, and a calculation can end in one that is up to 0.1 eV per atom above the lowest, with another gap and another ranking of the magnetic orders.", "The moments on plutonium are the spins alone, without the orbital moment, which opposes the spin and is usually as large or larger. The real moments on plutonium, and their order, may be quite different, or they may vanish.", "Plutonium has no stable isotope, so this crystal is radioactive.", "r²SCAN can choose the wrong magnetic order, or give one to a crystal that really has none."], "caution": "Some of these results are doubtful; see the notes after them.", "values": {"formation_energy_eV_per_atom": -3.032, "energy_above_hull_meV_per_atom": 60, "cohesive_energy_eV_per_atom": 4.13, "band_gap_eV": 1.48, "gap_is_direct": true, "least_direct_gap_eV": 1.48, "density_g_per_cm3": 5.23, "volume_Å3_per_atom": 14.81, "magnetic_order": "ferromagnetic", "kind_of_order_is_decided_in_this_method": false, "net_moment_μB_per_formula_unit": 4.0, "formation_energy_with_spin_orbit_eV_per_atom": -3.037, "band_gap_with_spin_orbit_eV": 1.54, "dimensions_of_bonding": 3, "is_polar": false, "nearest_neighbours_Å": {"Zn–F": 1.99, "Pu–F": 2.27, "Rb–F": 2.73}, "neighbours": {"Rb": "9 F (3 at 2.73, 3 at 3.06 and 3 at 3.47 Å) and 1 Rb at 3.47 Å [6 more F at 3.77 Å]", "Zn": "6 F (4 at 1.99 and 2 at 2.05 Å) [ZnF₆ octahedron, angles 79 to 101°]", "Pu": "12 F (6 at 2.27 and 6 at 2.83 Å) [distorted PuF₁₂ icosahedron]", "F1": "2 Zn at 1.99 Å (142° apart), 1 Pu at 2.83 Å and 2 Rb at 3.06 and 3.47 Å", "F2": "1 Zn at 2.05 Å, 1 Pu at 2.27 Å and 1 Rb at 2.73 Å"}, "shortest_distances_of_other_pairs_Å": {"Zn–Pu": 3.48, "Zn–Zn": 3.76}, "lowest_mixture_of_other_formulas": [{"formula": "RbZnF3", "space_group": "Pm-3m", "share_of_atoms": 0.463, "formation_energy_eV_per_atom": -2.817, "structure_is_by_analogy": true}, {"formula": "RbPu3F13", "space_group": "Pmc2_1", "share_of_atoms": 0.315, "formation_energy_eV_per_atom": -3.848, "structure_is_by_analogy": true}, {"formula": "ZnF2", "space_group": "P4_2/mnm", "share_of_atoms": 0.222, "formation_energy_eV_per_atom": -2.591, "structure_is_from": "the Materials Project"}], "energy_above_that_mixture_meV_per_atom": 60}, "structure": {"cell": {"a": 7.521, "c": 16.328}, "sites": [["Rb", "6c", 0, 0, 0.3936], ["Zn", "9d", 0.5, 0, 0.5], ["Pu", "3a", 0, 0, 0], ["F", "18h", 0.1229, 0.8771, 0.1429], ["F", "18h", 0.1667, 0.8333, 0.9588]], "relaxed_in": "r²SCAN", "before_relaxation": {"source": "a calculated one from the Alexandria database", "space_group": "R-3m", "cell": {"a": 7.525, "c": 19.664}, "sites": [["Rb", "6c", 0, 0, 0.4066], ["Zn", "9d", 0.5, 0, 0.5], ["Pu", "3a", 0, 0, 0], ["F", "18h", 0.1329, 0.8671, 0.1789], ["F", "18h", 0.1415, 0.8585, 0.943]]}}, "notes_on_the_results": {"notes": ["The lowest orders that were compared lie within 1 meV per magnetic atom of each other, so in this method the crystal would order only below about 10 K, if at all, unless other pairs of spins couple more strongly.", "The crystal's relaxation moved far from the starting structure.", "Through its 6 F, Zn shares faces with 2 Pu, and corners with 4 Zn (Zn–F–Zn 142°). Through its 12 F, Pu shares faces with 6 Zn. That count leaves out Rb.", "The magnetic order is undecided, since the lowest states are too close to rank with confidence.", "The band gap is direct, at Γ. Both edges of the gap belong to the majority spin. r²SCAN puts the filled 5f levels of plutonium too high and the empty ones too low, so the real gap may be much wider than r²SCAN's, as it was by 1.5 to 2 eV in our tests of three dioxides."]}, "run_times": {"relaxation_and_ground_state": ["The learned potential PET-OMat, first guess at the structure, which DFT may not use (18 atoms): 8 s on 4 vCPUs (Intel Xeon).", "r²SCAN single point, 4 runs (18 atoms, spin-polarised): from 40 s (50 k-points, light settings) to 72 s (98 k-points, light settings) on 4 vCPUs (Intel Xeon), summing to 3.4 min.", "r²SCAN single point, 11 runs (spin-polarised): from 20 s (36 atoms, 25 k-points, light settings) to 2.9 min (36 atoms, 64 k-points, light settings) on 16 vCPUs (Intel Xeon), summing to 9.1 min.", "r²SCAN relaxation, 2 runs (18 atoms, spin-polarised): 30 s (50 k-points, 2 steps) and 2.0 min (3×3×3 k-mesh, 17 steps) on 16 vCPUs (Intel Xeon).", "r²SCAN single point with band energies, 2 runs (18 atoms, 196 k-points, spin-polarised): 57 s (bands at 32 k-points) and 62 s (bands at 10 k-points) on 16 vCPUs (Intel Xeon).", "r²SCAN single point with band energies (18 atoms, 3×3×3 k-mesh, bands at 9 k-points, spin-polarised): 37 s on 4 vCPUs (Intel Xeon).", "r²SCAN+SOC single point with band energies (18 atoms, 3×3×3 k-mesh, bands at 9 k-points): 85 s on 16 vCPUs (Intel Xeon).", "Together these used 4.3 vCPU-hours."]}}